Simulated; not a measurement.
{"formula": "Y3Au3Sb4", "space_group": "I-43d", "property": "point defect", "of": {"defect": "interstitial Au"}, "method": {"name": "HSE06 supercell at one k-point, with the atoms held where r²SCAN left them after a search in PBEsol, and corrected for its size", "program": "VASP 6.6.1, with our DFT code for the band gap and the permittivities, and pydefect 0.10.1 for the correction"}, "notes": ["Where Au has a partly filled d or f shell, its levels are less sure, since its structures and spins come from semilocal functionals, and a hybrid too can misplace such a shell.", "Only its likeliest places were calculated, so a lower one may have been missed. Only the nearest neighbours are listed, so longer bonds may be left out.", "A shallow level's depth isn't the hybrid's own, since the model takes its mass and permittivity from the study in r²SCAN."], "caution": "The crystal's structure or ground state is in some doubt; see the notes after the results.", "structure": {"cell": {"a": 9.908}, "sites": [["Y", "12a", 0.375, 0, 0.25], ["Au", "12b", 0.875, 0, 0.25], ["Sb", "16c", 0.0867, 0.0867, 0.0867]], "relaxed_in": "r²SCAN", "starting_structure": "a measured one from the Crystallography Open Database"}, "values": {"host_band_gap_eV": 0.97, "stable_charges": [1, 0], "transition_levels": [{"charges": "+1/0", "above_valence_band_eV": 0.97, "below_conduction_band_eV": 0.0, "kind": "shallow donor"}]}, "ground_state": {"method": "r²SCAN", "program": "our DFT code", "energy_above_hull_meV_per_atom": 0, "magnetic_order": "none"}, "notes_on_the_results": {"notes": ["Charges from +3 to −3 were calculated, in a supercell of 60 atoms whose images lie 9.9 Å apart. There, at one mean-value k-point, away from Γ, VASP relaxed 15 defect structures with PBEsol, and then, with r²SCAN, the best at each charge that the defect held. A relaxation stops, often at its first step in the second functional, once it is predicted to gain under 4 meV more in the first or 8 meV in the second, and that gain is counted. One that runs out of steps may have up to 50 meV left. The size correction (after Kumagai and Oba) uses a static permittivity of 31.", "VASP then ran HSE06 on three of the defect's structures and on the perfect cell, with the atoms held. Those are the states that were stable in r²SCAN or might become so, with any other spin that lay lowest in PBEsol but that neither of the two could hold, and the hybrid hasn't tested any other charge. The valence-band top is the perfect cell's highest level, moved by r²SCAN's step from its k-point to the true top, and the gap of 1.0 eV is HSE06's by our DFT code. These values leave out spin–orbit coupling, which narrows the ground state's gap by 0.07 eV.", "As the Fermi level rises through the gap, the defect's charge goes from +1 to 0. (+1/0) is shallow: no deeper state of its electron was found, and a hydrogen-like model with a calculated band mass of 0.33 free-electron masses binds it by under 0.01 eV. No negative state was found to be stable in the gap (though the crossing (+1/−1) lies only 0.27 eV inside the conduction band).", "Counting from the valence-band top, the study from r²SCAN's energies, in the same gap, has (+1/0) shallow, under 0.01 eV from the conduction-band bottom by a hydrogen-like model.", "At a charge of +1, it has 2 Sb at 2.59 Å, 3 Y at 2.91 Å and 3 Au at 2.97 Å.", "The remaining notes are on the crystal's structure and ground state.", "Without spin–orbit coupling, a narrow gap in r²SCAN of a compound of Sb, Te, Hg or Tl can be too wide as well as too narrow."], "on_the_method": {"known_error": "This sort of defect wasn't checked systematically, but donors' levels deeper than 0.1 eV were 0.3 eV from measured ones on average, and anion vacancies' 0.5 eV."}}, "run_times": {"this_property": ["Our DFT code, r²SCAN single point (20 atoms, 3×3×3 k-mesh): 10 s on 4 vCPUs (AMD EPYC).", "Our DFT code, HSE06 single point with band energies (20 atoms, 32 k-points, bands at 1 k-point): 2.7 min on 16 vCPUs (AMD EPYC).", "Our DFT code, r²SCAN single point with band energies (20 atoms, 32 k-points, bands at 4 k-points): 15 s on 4 vCPUs (AMD EPYC).", "Our DFT code, r²SCAN DFPT Γ-point phonons, permittivity and Born charges with their ground state (20 atoms, 4×4×4 k-mesh, further k-points of its own for the field's response): 4.9 min on 16 vCPUs (AMD EPYC).", "pydefect, finite-size charge corrections, 20 runs: 2 to 4 s each on 4 vCPUs, summing to 57 s.", "Its runs, timed or not, include those on the perfect crystal, and the semilocal search for the defect's structures."]}}